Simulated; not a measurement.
{"formula": "Ba2GaSnS5", "space_group": "Cmc2_1", "property": "orbital make-up of the electronic states", "method": {"name": "r²SCAN+rVV10, with Löwdin's projections of the states", "program": "our DFT code", "known_error": "In our tests on 61 crystals, our DFT code and VASP agreed within 0.05 eV on a centre and 1 point on a share nine times in ten, but another choice of orbitals often changes a share by 10 to 60% of itself, and typically moves a centre by 0.1 eV, or by 0.3 for an early metal's d and 0.7 for a metal's p."}, "notes": ["Our DFT code projects the states on free atoms' orbitals, made orthogonal by Löwdin's method, and our own script averages over energy, so counts and shares are approximate.", "A shell's centre is the mean energy of the middle 80% of its filled states, over all its element's atoms, and its marks are the means around their 10% and 90% points. Its count includes its share of the bonds, so a formally empty shell has one too.", "Energies are from the Fermi level, and states are counted down to −17 eV. A shell may have gaps between its marks, so its centre is a mean and needn't be a level. Weight in a distant band can pull a mark far out, and the centre too.", "Densities of states are of both spins, and are converged to about 5%, except beside narrow peaks and in dips. Those at the Fermi level are averaged over about 0.1 eV, so beside a steep edge they take in its tail.", "The rest of the states lies in shells that aren't named, such as most elements' outer s, or in no orbital, as between the atoms. Most metals' empty p shells aren't projected on, so their neighbours' counts and shares take in part of that weight.", "The empty d shell of Ba is projected on for the shares, and not for the counts.", "The d shell of Ba is wide enough to take in part of the neighbours' states, so its weight at the Fermi level can be too high.", "These states are calculated without spin–orbit coupling, which would split Ba 5p and Sn 5p."], "structure": {"cell": {"a": 4.093, "b": 18.176, "c": 12.395}, "sites": [["Ba", "4a", 0, 0.1146, 0], ["Ba", "4a", 0, 0.1261, 0.374], ["Ga", "4a", 0, 0.4374, 0.2454], ["Sn", "4a", 0, 0.214, 0.6607], ["S", "4a", 0, 0.0472, 0.6485], ["S", "4a", 0, 0.288, 0.0226], ["S", "4a", 0, 0.3149, 0.3052], ["S", "4a", 0, 0.3507, 0.6847], ["S", "4a", 0, 0.4987, 0.4018]], "relaxed_in": "r²SCAN+rVV10", "starting_structure": "a calculated one from the Alexandria database"}, "values": {"filled_shells": {"Ba 5p": {"electrons_per_atom": 6.0, "centre_eV": -13.07, "lower_mark_eV": -14.0, "upper_mark_eV": -12.0}, "Ga 4s": {"electrons_per_atom": 1.0, "centre_eV": -8.37, "lower_mark_eV": -14.5, "upper_mark_eV": -5.3}, "Ga 4p": {"electrons_per_atom": 1.7, "centre_eV": null, "lower_mark_eV": null, "upper_mark_eV": -3.1}, "Sn 5s": {"electrons_per_atom": 1.5, "centre_eV": -6.7, "lower_mark_eV": -12.3, "upper_mark_eV": -0.2}, "Sn 5p": {"electrons_per_atom": 1.8, "centre_eV": null, "lower_mark_eV": null, "upper_mark_eV": -3.1}, "S 3p": {"electrons_per_atom": 4.9, "centre_eV": -3.11, "lower_mark_eV": -5.8, "upper_mark_eV": -2.0}}, "states_at_the_fermi_level_per_eV_per_atom": 0.32, "mean_states_per_eV_per_atom_in_ranges_from_the_fermi_level": {"−1.5 to 0 eV": 0.074, "−0.3 to 0 eV": 0.23, "0 to 0.3 eV": 0.3, "0 to 1.5 eV": 0.11}, "shares_at_the_fermi_level_percent": {"S 3p": 48, "Sn 5s": 33, "Ba 5d": 9, "Sn 5p": 4, "Ga 4p": 1, "Ga 4s": 1, "the rest": 5}, "states_at_the_fermi_level_per_eV_per_atom_of_its_element": {"Ba 5d": 0.13, "Ga 4s": 0.026, "Ga 4p": 0.032, "Sn 5s": 0.94, "Sn 5p": 0.1, "S 3p": 0.27}}, "ground_state": {"method": "r²SCAN+rVV10", "program": "our DFT code", "energy_above_hull_meV_per_atom": 65, "magnetic_order": "none"}, "notes_on_the_results": {"notes": ["Part of Ga 4p lies far down, among the s bands, which pull its lower mark down to −13.9 eV, and can pull its centre too, which comes out at −7.30 eV, so neither is given as a value.", "Part of Sn 5p lies far down, among the s bands, which pull its lower mark down to −13.8 eV, and can pull its centre too, which comes out at −6.09 eV, so neither is given as a value.", "Within 1.5 eV of the Fermi level the density of states, per eV and atom and averaged over about 0.1 eV, is highest (0.33) at +0.05 eV. It stays above half of that from −0.38 to +0.33 eV. Unaveraged, it is under 0.002, as in a gap or a very light band, from about −1.63 to −0.83 eV."]}, "run_times": {"this_property": ["Our DFT code, r²SCAN+rVV10 single point with density of states, 2 runs (18 atoms, 243 k-points, 1,734-point k-mesh for the density of states): 3.4 to 3.5 min each on 16 vCPUs (AMD EPYC).", "Of these, the runs added for the analysis of the shells (methods run: r²SCAN+rVV10) used 56 vCPU-minutes.", "Of these, the runs added for the analysis of the Fermi level (methods run: r²SCAN+rVV10) used 55 vCPU-minutes.", "A calculation may also rest on runs that weren't added for it."]}}